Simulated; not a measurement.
{"formula": "Ba4MgSb3O12", "space_group": "Im-3m", "property": "relaxed structure and formation energy", "method": {"name": "r²SCAN", "program": "dft", "known_error": "On oxides and halides in our tests, it missed measured formation enthalpies by 0.07 eV per atom and volumes by 1% on average. Its competing phases and elements may have used any of our builds. Put on one zero, their energies agreed within 0.13 meV per atom in nine of ten, but about one magnetic run in fifty ended in another state."}, "notes": ["A learned potential took the relaxation's first steps, and DFT finished it. No distortion of lower symmetry was looked for, except any that an order of spins or orbitals brings, so the crystal may be unstable against one.", "The values with spin–orbit coupling rest on a further run, with no atom moved. All the others leave it out.", "The hull is built from a list of measured and predicted phases of these elements, in the same method. Most of those were relaxed by a learned potential and then loosely by DFT, which in a few left the potential's cell as it was.", "The states at the Fermi level are averaged over about 0.1 eV.", "A label such as O1 counts that element's sites, in the structure's order.", "The formation energy is relative to bcc Ba, hcp Mg, rhombohedral Sb and O₂ molecules.", "Our list of phases has no other structure of this formula, so none was compared."], "caution": "Some of these results are doubtful; see the notes after them.", "values": {"formation_energy_eV_per_atom": -2.426, "energy_above_hull_meV_per_atom": 41, "cohesive_energy_eV_per_atom": 5.01, "band_gap_eV": 0.0, "states_at_fermi_level_per_eV_per_atom": 0.08, "unenhanced_sommerfeld_coefficient_mJ_per_K2_per_mol_of_atoms": 0.18, "density_g_per_cm3": 6.65, "volume_Å3_per_atom": 14.11, "magnetic_order": "none", "formation_energy_with_spin_orbit_eV_per_atom": -2.42, "band_gap_with_spin_orbit_eV": 0.0, "states_at_fermi_level_with_spin_orbit_per_eV_per_atom": 0.08, "dimensions_of_bonding": 3, "is_polar": false, "nearest_neighbours_Å": {"Sb–O": 1.98, "Mg–O": 2.15, "Ba–O": 2.92}, "neighbours": {"Ba": "12 O at 2.92 Å [BaO₁₂ cuboctahedron]", "Mg": "6 O at 2.15 Å [MgO₆ octahedron]", "Sb": "6 O (2 at 1.98 and 4 at 2.07 Å) [SbO₆ octahedron]", "O1": "2 Sb at 2.07 Å (180° apart) and 4 Ba at 2.92 Å", "O2": "1 Sb at 1.98 Å, 1 Mg at 2.15 Å and 4 Ba at 2.92 Å"}, "shortest_distances_of_other_pairs_Å": {"Ba–Mg": 3.58, "Ba–Sb": 3.58}, "lowest_mixture_of_other_formulas": [{"formula": "Ba3MgSb2O9", "space_group": "P6_3/mmc", "share_of_atoms": 0.75, "formation_energy_eV_per_atom": -2.533, "structure_is_from": "the Materials Project"}, {"formula": "Ba2Sb2O5", "space_group": "Pnma", "share_of_atoms": 0.113, "formation_energy_eV_per_atom": -2.276, "structure_is_from": "the Materials Project"}, {"formula": "BaSb2O6", "space_group": "P-31m", "share_of_atoms": 0.075, "formation_energy_eV_per_atom": -2.075, "structure_is_from": "the Materials Project"}, {"formula": "Ba4Sb2O9", "space_group": "P6_3/m", "share_of_atoms": 0.062, "formation_energy_eV_per_atom": -2.485, "structure_is_by_analogy": true}], "energy_above_that_mixture_meV_per_atom": 41}, "structure": {"cell": {"a": 8.264}, "sites": [["Ba", "8c", 0.25, 0.25, 0.25], ["Mg", "2a", 0, 0, 0], ["Sb", "6b", 0, 0.5, 0.5], ["O", "12d", 0.25, 0, 0.5], ["O", "12e", 0.2602, 0, 0]], "relaxed_in": "r²SCAN", "before_relaxation": {"source": "a calculated one from the Alexandria database", "space_group": "Im-3m", "cell": {"a": 8.363}, "sites": [["Ba", "8c", 0.25, 0.25, 0.25], ["Mg", "2a", 0, 0, 0], ["Sb", "6b", 0, 0.5, 0.5], ["O", "12d", 0.25, 0, 0.5], ["O", "12e", 0.26, 0, 0]]}}, "notes_on_the_results": {"notes": ["Through its 12 O, Ba shares faces with 6 Ba, 2 Mg and 6 Sb, and corners with 12 Ba. Through its 6 O, Mg shares faces with 8 Ba, and corners with 6 Sb. Through its 6 O, Sb shares faces with 8 Ba, and corners with 2 Mg and 4 Sb (Sb–O–Sb 180°).", "No moments survive from a start with parallel spins.", "Its Fermi level lies about 1.8 eV above a gap of about 1.4 eV, with 1 electron between them for every 20 atoms.", "By the formula's charges, its Sb has a partly filled s shell, so in the real crystal those ions may split into two valences and open a gap. In our tests BaBiO₃, SrBiO₃ and BiO₂ were metals with one Bi site, but had gaps in lower forms with two."]}, "run_times": {"relaxation_and_ground_state": ["The learned potential PET-MAD, first guess at the structure, which DFT may not use (20 atoms): 13 s on 4 vCPUs (AMD EPYC).", "r²SCAN single point, 4 runs (20 atoms): from 9 s (4×4×4 k-mesh, light settings) to 16 s (32 k-points, spin-polarised) on 4 vCPUs (AMD EPYC), summing to 54 s.", "r²SCAN relaxation (20 atoms, 6×6×6 k-mesh, 5 steps): 10 s on 16 vCPUs (AMD EPYC).", "r²SCAN single point with band energies (20 atoms, 6×6×6 k-mesh, bands at 47 k-points): 10 s on 16 vCPUs (AMD EPYC).", "r²SCAN single point with density of states (20 atoms, 4×4×4 k-mesh, 8×8×8 k-mesh for the density of states): 20 s on 4 vCPUs (AMD EPYC).", "r²SCAN+SOC single point with density of states (20 atoms, 4×4×4 k-mesh, 8×8×8 k-mesh for the density of states): 16 s on 16 vCPUs (AMD EPYC).", "Together these used 15 vCPU-minutes."]}}